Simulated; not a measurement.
{"formula": "AgCrZrSe4", "space_group": "Imma", "property": "band gap", "method": {"name": "HSE06, without phonons or spin–orbit coupling", "program": "dft", "known_error": "In our tests on 44 magnetic insulators of 3d metals, HSE06 missed the measured gap, mostly an edge of absorption, by 0.7 eV on average, and was usually too wide."}, "notes": ["Whether the gap is direct is judged in the zone of the magnetic cell, which is twice as large as the crystal's primitive cell and folds its bands.", "HSE06 can open a false gap in a magnetic chalcogenide, pnictide or intermetallic compound of V, Cr, Fe, Co or Ni that is really a metal, or make a real gap far too wide: in one of our tests three times the measured one.", "The remaining notes are on the crystal's structure and ground state.", "r²SCAN can choose the wrong magnetic order, or give one to a crystal that really has none."], "values": {"band_gap_eV": 0.97, "gap_type": "direct", "least_direct_gap_eV": 0.97}, "structure": {"cell": {"a": 7.77, "b": 7.834, "c": 10.932}, "sites": [["Ag", "4e", 0, 0.25, 0.6361], ["Cr", "4c", 0.25, 0.25, 0.25], ["Zr", "4a", 0, 0, 0], ["Se", "8h", 0, 0.0338, 0.2453], ["Se", "8i", 0.2383, 0.25, 0.0132]], "relaxed_in": "r²SCAN", "starting_structure": "a calculated one, made by putting other elements into a structure from the Materials Project or the Crystallography Open Database and relaxing it with the learned potential PET-OMat"}, "ground_state": {"method": "r²SCAN", "program": "dft", "energy_above_hull_meV_per_atom": 14, "band_gap_eV": 0.58, "magnetic_order": "antiferromagnetic"}, "notes_on_the_results": {"notes": ["The remaining notes are on the crystal's structure and ground state.", "The crystal's relaxation began in space group Ima2 with 14 atoms in the primitive cell, and ended within 0.03 Å of the higher symmetry of space group Imma."]}, "run_times": {"this_property": ["HSE06 single point with band energies (28 atoms, 18 k-points, bands at 7 k-points, spin-polarised): 4.0 min on 32 vCPUs (AMD EPYC).", "PBEsol+U single point, 6 runs (28 atoms, 4 k-points, spin-polarised): 18 to 30 s each on 4 vCPUs (AMD EPYC), summing to 2.5 min.", "PBEsol+U search for the lowest filling of the orbitals (28 atoms, 4 k-points, spin-polarised, light settings): 32 s on 4 vCPUs (AMD EPYC).", "HSE06 single point with band energies (28 atoms, 18 k-points, bands at 7 k-points, spin-polarised): 16 min on 32 vCPUs (AMD EPYC).", "Together these used 11 vCPU-hours."]}}